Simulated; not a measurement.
{"title": "Selective deposition: a molecule's loss from a full layer of SiMe₂(NMe₂)₂ [bis(dimethylamino)dimethylsilane] on amorphous TiO₂ with 4.1 OH per nm², by heat", "notation": "A star marks what is bound to the surface. Where an atom or a bond is called the face's, it may be the layer's.", "scope": "Only a few sorts of loss were searched, and “the by-product” is whatever leaves the layer. The molecule's going back as it came isn't among them. A step that takes a proton of the face's was tried only for a molecule with one nearby. No other isomer of what leaves was searched.", "series": [{"series": "Selective deposition: a molecule's loss from a layer of SiMe₂(NMe₂)₂ [bis(dimethylamino)dimethylsilane] on each surface, by heat", "what_changes": "the surface"}, {"series": "Selective deposition: a molecule's loss from a layer of each inhibitor on amorphous TiO₂ with 4.1 OH per nm², by heat", "what_changes": "the inhibitor"}], "method": {"slab": "The slab is a free film of fixed area, which a learned potential quenched from the melt and r²SCAN+rVV10 relaxed. Its lower part is held, and its back is bare. r²SCAN+rVV10 chose the places of three split water molecules on top, and found none of the potential's annealed forms lower. It carries a layer of SiC₄H₁₂N from SiMe₂(NMe₂)₂, held by Si–O and N–Ti bonds, in place of some of the face's H (SiMe₂(NMe₂)₂ + H* → SiC₄H₁₂N* + C₂H₇N), with 3 in the cell, or 2.0 per nm². Learned potentials proposed that packing, and it's full by our own criterion. For each sort of loss up to three molecules were tried, from the half that the potential finds better held (or the nearest pairs, for a disulfide), and the easiest is given. A weaker one may go sooner, and the last ones later. For this record DFT relaxed all but the 47 held atoms of the slab's 168 (Ti₃₆Si₃C₁₂H₃₉N₃O₇₅), in a periodic cell of 13.00 by 13.00 Å at 120° (1.46 nm²) that is 30 Å high.", "dft": "Plane-wave PAW DFT, with a cutoff of 540 eV (around which the plane waves fade out), the Γ point alone, Gaussian smearing of 0.01 eV and a dipole correction. Each gas is one molecule in a box, at the same cutoff. Structures were converged on r²SCAN+rVV10's own forces, to 0.03 eV/Å unless a doubt says otherwise, by our optimiser, in which a learned potential only chooses the next point. Each energy is then a single point with a search for lower electronic states, magnetic ones included. The values in HSE06-D3(BJ), optB88-vdW and rev-vdW-DF2 are such single points on r²SCAN+rVV10's structures, and not those methods' own minima or saddles. ωB97M-V was run only where r²SCAN+rVV10 gives the slab a gap of over 1.2 eV in all the states concerned.", "search_for_reactions": "The sorts of reaction were chosen by rule, from the molecule's groups and the face's sites. Each was searched with the potential PET-MAD (PET-MAD-S 1.6, learned from r²SCAN without spin), with D3(BJ) added, from many conformers at a few sites of each kind, by climbing from half-made bonds and by driving them. DFT followed the likeliest paths of the likeliest sorts, going by their tops and by how firmly their products are held. A product is its own path's, and a lower one may lie at another site. A saddle has a negative curvature in DFT, and was followed down on both sides. No barrier was searched for between the layer and a path's own start. A lower path, or another reaction altogether, may exist.", "warnings": "The optimiser's points go through the program's interface for dynamics, which can warn of a trajectory's energy whenever the search jumps to an unrelated structure. A real change of electronic state at a given structure shows against its single point, and is then listed as a doubt.", "states": "All of these are r²SCAN+rVV10's, unless a key names another method. An atom's number is its place in the cell, and a bonded neighbour is any atom within about 1.3 times the sum of the covalent radii, which at a saddle can be a mere contact. Energies count from the surface before the step, with any arriving gas far away. An imaginary wavenumber is from DFT's curvature along a direction that the optimiser's model gave, so its size is a lower limit. A slab's gap and edges are those of the whole thin slab at its k-points, surface states and underside included, so they aren't the material's own. Where a molecule has no bound empty level, its LUMO is a state of its box. The dipole is the whole cell's, and is positive where its positive end is on top. Lists of vibrations hold the other atoms still, and so can give a smaller imaginary one. Positions are those of the molecule and the atoms that hold it, with the vacuum along +z."}, "known_errors": ["This method's transition states missed our check against measurements: r²SCAN+rVV10 put 18 of 19, mostly of small molecules on silicon and metals, lower against the gas than experiments do, and was off by 0.38 eV on average (76% of their mean size, or 3.7 decades in a rate at 250 °C), and rev-vdW-DF2 by 0.30 eV (59%). A second check judged r²SCAN+rVV10's mean errors by pass marks that we fixed beforehand. Its measurements are mostly of small molecules, and its desorptions mostly of weakly bound ones, near 200 K. The 55 free-energy barriers to desorption from metals were 22% off, mostly too high, which passes, but is no better than guessing one value for all (rev-vdW-DF2 was 30% off, mostly too low, and misses). Without Au and Ag r²SCAN+rVV10's error is 32%, which would miss. The 31 on bare oxides and graphite were 18% off, which passes (rev-vdW-DF2 was 29% off, and misses). The 20 prefactors of desorption were 1.5 decades off, mostly too high, which only just passes, but is no better than guessing one value for all. The 16 free-energy barriers to a first reaction on metals were 26% off, mostly too low, which misses (rev-vdW-DF2 was 26% off, mostly too low, and misses). The 14 free-energy barriers to a layer's decomposition on metals were 51% off, mostly too high, which misses, and is no better than guessing one value for all (rev-vdW-DF2 was 50% off, and misses). The worst was four times too high, in a perfect layer that left its fragments no free site, and 3 more layers gave no value. The 10 chances that a precursor reacts at a collision were 4.2 decades off, too high in 8, which misses, and is no better than guessing one value for all (rev-vdW-DF2 was 4.0 decades off, too high in 8, and misses). About half of those references are our estimates from the dose that saturates a face, whereas the calculation is for its best site. The 12 chances that H₂ or CH₄ reacts at a collision with a metal were 1.6 decades off, too high in 12, which passes (rev-vdW-DF2 was 1.0 decades off, too high in 10, and passes). The 43 full layers' densities were 27% off, which misses. On metals the outcome was right for 42 of 43 molecules that react on heating, and 18 of 27 that leave whole, which misses. Another 5 of its slowest cases hadn't ended. No rate was checked for a precursor of Mo, Ru or Hf, on a native oxide, or for any precursor on a layer.", "Outside the rates, energies are electronic ones, extrapolated to no smearing, with no zero-point, thermal or entropy terms and no spin–orbit coupling. They hold for this slab and coverage, and the slab's size wasn't varied for this case.", "The layer is one small, perfect patch, and its neighbours' rearranging adds noise to every energy. A molecule beside a gap, a step or an earlier loss may go much sooner. One that has made further bonds to the face or to its neighbours, which this layer leaves out, may go much later.", "These are calculated steps on ideal slabs, and no forecast of whether or where a film grows, even where the methods agree. A rule that we built on such steps called 22 of 50 published cases of selective deposition rightly (44%), where always saying “no selectivity” gets 25."], "doubts": ["Some of these results are doubtful; see the notes after them."], "reactions": [{"sort": "leaving with a proton of the face's", "equation": "C₄H₁₂NOSi* + H* → C₄H₁₃NOSi", "reacting_bonds": {"where_the_path's_search_began": "with the proton of an OH bonded to two Ti, for the first molecule that was tried", "bonds_to_form": ["H114–O113"], "bonds_to_break": ["O50–H114"], "bonds_free_to_break_or_stay": ["N143–Ti100", "O113–Ti100"]}, "outcome": "One saddle was found on the path.", "doubts": ["Some of these results are doubtful; see the notes after them."], "values": [{"quantity": "energy of the highest saddle, from the surface before it", "eV": {"r²SCAN+rVV10": 0.88, "HSE06-D3(BJ)": 0.87, "optB88-vdW": 0.87, "rev-vdW-DF2": 0.84}, "agreement": "The slab's 4 methods with dispersion agree on the sign, and span 0.04 eV, or 5% of r²SCAN+rVV10's value."}, {"quantity": "reaction energy with all the products on the surface, from the surface before it", "eV": {"r²SCAN+rVV10": 0.08, "HSE06-D3(BJ)": 0.06, "optB88-vdW": 0.05, "rev-vdW-DF2": 0.06}, "agreement": "The slab's 4 methods with dispersion agree on the sign, and span 0.03 eV, about a value near zero."}, {"quantity": "reaction energy with the by-product in the gas, from the surface before it", "eV": {"r²SCAN+rVV10": 1.57, "HSE06-D3(BJ)": 1.62, "optB88-vdW": 1.6, "rev-vdW-DF2": 1.26}, "agreement": "The slab's 4 methods with dispersion agree on the sign, and span 0.36 eV, or 23% of r²SCAN+rVV10's value."}, {"quantity": "desorption energy of the by-product, which includes the surface's relaxation afterwards, with no barrier searched for", "eV": {"r²SCAN+rVV10": 1.49, "HSE06-D3(BJ)": 1.56, "optB88-vdW": 1.55, "rev-vdW-DF2": 1.2}, "agreement": "The slab's 4 methods with dispersion agree on the sign, and span 0.36 eV, or 24% of r²SCAN+rVV10's value."}], "states": [{"state": "the path's start", "is": "a minimum", "energy_eV": 0.7, "lengths_Å": {"H114–O113": 2.01, "O50–H114": 0.98, "N143–Ti100": 2.35, "O113–Ti100": 1.92}}, {"state": "the saddle", "is": "a saddle", "energy_eV": 0.88, "lengths_Å": {"H114–O113": 1.26, "O50–H114": 1.14, "N143–Ti100": 2.35, "O113–Ti100": 2.12}, "angles_deg": {"O50–H114–O113": 141, "Ti100–O113–H114": 72}, "imaginary_wavenumber_per_cm": 759, "bonded_neighbours_Å": {"O50": "H114 1.14, Ti55 1.84, Ti100 1.97", "Ti100": "O89 1.83, O11 1.86, O71 1.94, O50 1.97, O113 2.12, H114 2.10, N143 2.35", "O113": "Si133 1.62, Ti100 2.12", "H114": "O50 1.14, Ti100 2.10", "N143": "C144 1.47, C142 1.48, Si133 1.82, Ti100 2.35"}, "bader_charges_e": {"O50": -1.19, "Ti100": 2.31, "O113": -1.49, "H114": 0.66, "N143": -1.45}, "gap_eV": {"r²SCAN+rVV10": 1.46, "HSE06-D3(BJ)": 2.57}, "dipole_e_Å": 1.2}, {"state": "the path's end", "is": "a minimum", "energy_eV": 0.08, "lengths_Å": {"H114–O113": 0.97, "O50–H114": 2.51, "N143–Ti100": 2.49, "O113–Ti100": 2.3}, "bonded_neighbours_Å": {"O50": "Ti55 1.77, Ti100 1.83", "Ti100": "O50 1.83, O11 1.84, O89 1.85, O71 1.94, O113 2.30, N143 2.49", "O113": "H114 0.97, Si133 1.66, Ti100 2.30", "H114": "O113 0.97", "N143": "C144 1.47, C142 1.47, Si133 1.78, Ti100 2.49"}, "bader_charges_e": {"O50": -1.06, "Ti100": 2.31, "O113": -1.46, "H114": 0.64, "N143": -1.48}, "gap_eV": {"r²SCAN+rVV10": 1.58, "HSE06-D3(BJ)": 2.68}, "dipole_e_Å": 1.3}, {"state": "the surface after the step", "is": "a minimum", "bonded_neighbours_Å": {"O50": "Ti100 1.79, Ti55 1.79", "Ti100": "O11 1.78, O50 1.79, O89 1.83, O71 1.87"}, "bader_charges_e": {"O50": -1.09, "Ti100": 2.27}, "gap_eV": {"r²SCAN+rVV10": 1.15, "HSE06-D3(BJ)": 2.25}, "band_edges_from_the_vacuum_eV": {"r²SCAN+rVV10": {"highest_filled": -5.09, "lowest_empty": -3.94}, "HSE06-D3(BJ)": {"highest_filled": -5.76, "lowest_empty": -3.51}}, "dipole_e_Å": 0.82}, {"state": "the leaving gas", "is": "a molecule of SiC₄H₁₃NO", "lengths_Å": {"H114–O113": 0.96}, "bonded_neighbours_Å": {"O113": "H114 0.96, Si133 1.65", "H114": "O113 0.96", "N143": "C144 1.45, C142 1.45, Si133 1.72"}, "bader_charges_e": {"O113": -1.43, "H114": 0.58, "N143": -1.53}, "homo_lumo_gap_eV": {"r²SCAN+rVV10": 4.87, "HSE06-D3(BJ)": 5.26}}], "vibrations_at_its_top": {"method": "r²SCAN+rVV10, harmonic, with imaginary wavenumbers written as negative", "moving_atoms": "C4H13NOSiTi", "zero_point_energy_less_the_reactants_eV": -0.1, "wavenumbers_per_cm": [3159, 3151, 3134, 3117, 3109, 3096, 3063, 3048, 3033, 3018, 2986, 2979, 1701, 1512, 1501, 1494, 1482, 1454, 1453, 1445, 1444, 1439, 1425, 1278, 1273, 1260, 1178, 1142, 1117, 1055, 1019, 965, 943, 845, 815, 809, 723, 698, 695, 601, 485, 448, 409, 399, 383, 366, 347, 331, 310, 287, 259, 245, 222, 203, 198, 177, 150, 143, 125, 98, 85, 78, -721]}, "positions_Å": {"the saddle": "O11 -0.97 9.18 14.15; O50 0.47 6.91 13.73; Ti55 1.53 7.29 12.26; O71 -1.82 7.06 15.61; O89 1.36 9.00 15.51; Ti100 -0.13 7.96 15.29; O113 0.78 6.12 15.83; H114 0.73 6.18 14.57; Si133 0.30 5.98 17.37; C134 1.69 5.39 18.43; H135 2.63 5.91 18.22; H136 1.47 5.47 19.50; H137 1.85 4.33 18.21; C138 -1.24 4.99 17.69; H139 -1.32 4.20 16.95; H140 -2.15 5.58 17.63; H141 -1.20 4.51 18.68; C142 1.12 8.44 18.25; N143 -0.03 7.75 17.63; C144 -1.24 8.13 18.37; H145 1.18 8.22 19.32; H146 1.01 9.53 18.13; H147 2.06 8.14 17.78; H148 -1.30 9.21 18.43; H149 -1.22 7.73 19.39; H150 -2.13 7.75 17.86", "the surface after the step": "O11 -1.15 9.15 13.96; O50 0.60 6.96 13.77; Ti55 1.54 7.26 12.27; O71 -1.63 6.99 15.62; O89 1.14 8.94 15.77; Ti100 -0.22 8.01 14.97"}, "notes_on_the_results": {"doubts": ["The path's start lies 0.70 eV above the surface before the step. No path up to it was converged, so a higher saddle may lie there."]}}], "rates": {"about": "Rates are by transition-state theory, from each named method's energies on r²SCAN+rVV10's structures, with a value for each temperature. The spread is the range of the methods' logarithms. rev-vdW-DF2 and optB88-vdW are close kin, so their agreement shows little. Gases are ideal, with their translation, rigid rotation, symmetry number and spin. Calculated vibrations are r²SCAN+rVV10's harmonic ones, of the whole molecule and of the surface's light atoms that it engages. A small imaginary one counts as real, and any under 50 cm⁻¹ is raised to that. Every site is taken to cover 0.2 nm², to match the calculated one, to ignore its neighbours and to trap each molecule that strikes it while it's empty. Desorption follows from that by detailed balance. “At once” marks a constant over kT/h, about 10¹³ s⁻¹, where this theory fails and no spread is given. A reaction's rate is how fast an unreacted site is converted for good, if that were its only reaction. A layer's group that leaves as a molecule counts as lost only once it's in the gas. Tunnelling, other conformers and a weakly bound molecule's free gliding are left out, so the spread isn't the whole error. These are single steps on an ideal face, and not rates of growth.", "celsius": [150, 250, 350, 450], "reactions": [{"equation": "C₄H₁₂NOSi* + H* → C₄H₁₃NOSi", "vibrations": "calculated", "over_its_transition_state": {"log10_prefactor_per_second_at_250_C": 12.0, "arrhenius_activation_energy_eV_at_250_C": {"r²SCAN+rVV10": 0.77, "rev-vdW-DF2": 0.74, "optB88-vdW": 0.77, "HSE06-D3(BJ)": 0.77}, "log10_rate_constant_per_second": {"r²SCAN+rVV10": [2.8, 4.5, 5.7, 6.6], "rev-vdW-DF2": [3.2, 4.9, 6.0, 6.9], "optB88-vdW": [2.8, 4.5, 5.7, 6.6], "HSE06-D3(BJ)": [2.9, 4.6, 5.8, 6.6], "spread": [0.4, 0.4, 0.3, 0.3]}}, "log10_reverse_rate_constant_per_second": {"r²SCAN+rVV10": [4.5, 6.0, 7.1, 7.9], "rev-vdW-DF2": [4.7, 6.2, 7.3, 8.0], "optB88-vdW": [4.2, 5.8, 6.9, 7.7], "HSE06-D3(BJ)": [4.4, 6.0, 7.0, 7.8], "spread": [0.5, 0.4, 0.4, 0.3]}, "desorption_of_its_by_product": {"log10_prefactor_per_second_at_250_C": 20.2, "arrhenius_activation_energy_eV_at_250_C": {"r²SCAN+rVV10": 1.36, "rev-vdW-DF2": 1.07, "optB88-vdW": 1.42, "HSE06-D3(BJ)": 1.42}, "log10_rate_constant_per_second": {"r²SCAN+rVV10": [4.0, 7.1, 9.2, 10.7], "rev-vdW-DF2": [7.5, 9.9, 11.6, 12.7], "optB88-vdW": [3.3, 6.5, 8.7, 10.3], "HSE06-D3(BJ)": [3.2, 6.5, 8.7, 10.2], "spread": [4.3, 3.4, 2.9, 2.5]}}, "log10_rate_per_site_per_second": {"r²SCAN+rVV10": [2.2, 4.5, 5.7, 6.6], "rev-vdW-DF2": [3.2, 4.9, 6.0, 6.9], "optB88-vdW": [1.8, 4.5, 5.7, 6.6], "HSE06-D3(BJ)": [1.6, 4.5, 5.8, 6.6], "spread": [1.6, 0.4, 0.3, 0.3]}}]}, "notes_on_the_results": {"doubts": ["This is one patch of 1.5 nm² of one glass, whose sites differ from each other and from other patches'. It has a hollow about 5 Å deep. In r²SCAN+rVV10 its three water molecules gain 1.35, 1.05 and 0.44 eV in turn, so the last is too weakly bound to stay even in moist air, and the second would probably desorb in a hot, dry reactor.", "The layer is crowded, in that its weakest molecule gains 0.3 eV less than a lone one in r²SCAN+rVV10. Any one molecule's loss can relieve that, so a fast loss may only thin the layer."]}, "run_times": ["r²SCAN+rVV10 relaxation, with the learned potential PET-MAD choosing the steps, 2 runs (148 to 168 atoms): 78 to 131 s each on 16 vCPUs (AMD EPYC).", "r²SCAN+rVV10 single point, with a search for lower electronic states, 6 runs (148 to 168 atoms): 119 to 314 s each on 16 vCPUs (AMD EPYC).", "search for the step's paths with the learned potential PET-MAD and D3(BJ) (168 atoms): 8,288 s on 32 vCPUs (AMD EPYC).", "r²SCAN+rVV10 search for saddles and their ends in the DFT code, with the learned potential PET-MAD choosing the steps (168 atoms): 787 s on 16 vCPUs (AMD EPYC).", "r²SCAN+rVV10 relaxation of a molecule in the DFT code, with the learned potential PET-MAD choosing the steps (20 atoms): 62 s on 8 vCPUs (Intel Xeon).", "r²SCAN+rVV10 single point of a molecule in the DFT code, with a search for lower electronic states (20 atoms): 68 s on 8 vCPUs (Intel Xeon).", "rev-vdW-DF2 single point of a molecule in the DFT code, with a search for lower electronic states (20 atoms): 46 s on 8 vCPUs (Intel Xeon).", "optB88-vdW single point of a molecule in the DFT code, with a search for lower electronic states (20 atoms): 47 s on 8 vCPUs (Intel Xeon).", "HSE06-D3(BJ) single point of a molecule in the DFT code, with a search for lower electronic states (20 atoms): 12 s on one H200.", "rev-vdW-DF2 single point, with a search for lower electronic states (168 atoms): 85 s on 16 vCPUs (AMD EPYC).", "optB88-vdW single point, with a search for lower electronic states (168 atoms): 80 s on 16 vCPUs (AMD EPYC).", "HSE06-D3(BJ) single point, with a search for lower electronic states (168 atoms): 29 s on one H200.", "rev-vdW-DF2 single points on 3 structures in the DFT code, with a search for lower electronic states (168 atoms): 284 s on 16 vCPUs (AMD EPYC).", "optB88-vdW single points on 3 structures in the DFT code, with a search for lower electronic states (168 atoms): 277 s on 16 vCPUs (AMD EPYC).", "HSE06-D3(BJ) single points on 3 structures in the DFT code, with a search for lower electronic states (168 atoms): 73 s on one H200.", "r²SCAN+rVV10 force constants by finite differences in the DFT code, 11 runs (148 to 168 atoms): 140 to 1,589 s each on 16 vCPUs (AMD EPYC).", "r²SCAN+rVV10 force constants by finite differences in the DFT code (20 atoms): 1,281 s on 8 vCPUs (Intel Xeon)."]}